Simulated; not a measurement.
{"formula": "CdGa4As4S", "space_group": "R3m", "property": "doping limits", "method": {"name": "r²SCAN supercells of the charged native defects, at one k-point, corrected for their size, and set against HSE06's band edges", "program": "VASP 6.6.1, with our DFT code for the band edges and the permittivity, and pydefect 0.10.1 for the correction", "known_error": "Where two crystals' limits differed by 0.75 eV or more, the one with the lower value had reached the higher measured carrier density in 26 of 26 p-type pairs, mostly against three oxides, and 36 of 47 n-type ones, and in wide gaps the limits can be too hopeful by 0.7 eV or more."}, "notes": ["A limit is the Fermi level at which the first of these native defects costs nothing, and says nothing of whether a dopant dissolves or is shallow."], "structure": {"cell": {"a": 4.02, "c": 49.762}, "sites": [["Cd", "3a", 0, 0, 0], ["Ga", "3a", 0, 0, 0.1997], ["Ga", "3a", 0, 0, 0.4016], ["Ga", "3a", 0, 0, 0.5984], ["Ga", "3a", 0, 0, 0.8006], ["As", "3a", 0, 0, 0.0521], ["As", "3a", 0, 0, 0.2492], ["As", "3a", 0, 0, 0.4512], ["As", "3a", 0, 0, 0.8502], ["S", "3a", 0, 0, 0.6447]], "relaxed_in": "r²SCAN", "starting_structure": "a calculated one from the Materials Project"}, "values": {"host_band_gap_eV": 1.24, "p_type_limit_above_valence_band_eV": -0.24, "n_type_limit_below_conduction_band_eV": -0.17, "growth_for_these_limits": "the best for each doping"}, "ground_state": {"method": "r²SCAN", "program": "our DFT code", "energy_above_hull_meV_per_atom": 7, "magnetic_order": "none"}, "notes_on_the_results": {"notes": ["The limits are from vacancies of Cd, Ga, As and S; interstitial Cd, Ga, As and S; the antisites S on As, S on Cd, S on Ga, As on Cd, As on Ga, Cd on S, Cd on As, Ga on S, Ga on Cd, As on S, Cd on Ga and Ga on As. Of the sites of Ga and As, only three each were calculated. Net charges are in brackets, with any spin. With its electrons paired, each is taken at its usual charges, or, if it has none, at growing charges of both signs, up to one that is too great for it, and beyond 4 only as far as its ions' full charges lead. Unpaired electrons are tried where one of those states has a level for them. A listed state needn't be the defect's stable one anywhere in the gap, and at a high charge may include carriers that the host traps beside it. The supercell has 70 atoms, and its images lie 10.6 Å apart. There, at one mean-value k-point, away from Γ, VASP relaxed 162 defect structures with PBEsol, and then, with r²SCAN, each defect's best at each charge that it held. A relaxation stops, often at its first step in the second functional, once it is predicted to gain under 4 meV more in the first or 8 meV in the second, and that gain is counted. One that runs out of steps may have up to 50 meV left. The size correction (after Kumagai and Oba) uses a static permittivity of 12.7 to 13.0 by axis.", "Aligned by the mean electrostatic potential, HSE06's valence-band top lies 0.17 eV below r²SCAN's, and its conduction-band bottom 0.22 eV above r²SCAN's, whose gap is 0.85 eV with the supercell's settings. The chemical potentials are bounded by the crystal's competing phases, calculated in our DFT code with r²SCAN at 0 K. Any lower form of its own formula is ignored. These energies put the crystal 7 meV per atom above its competing phases of other formulas, which is within the functional's error, so it is taken as level with them, which narrows the chemical potentials' range or fixes them.", "p-type limit: −0.24 eV, counted from the valence-band top into the gap, and so inside the band. Only with the Fermi level there would S on As (+) and As on Ga (2+) cost nothing. By HSE06's edges that is too near the edge to tell whether p-type doping is hindered. This is with chemical potentials, counted from the elements at 0 K, of −0.18 eV for Cd, −0.72 eV for Ga, −0.19 eV for As and −1.44 eV for S, in equilibrium with solid GaAs from the Materials Project, solid CdS from the Materials Project and solid Cd₃As₂ from the Materials Project.", "In that growth, with the Fermi level at the valence-band top, the formation energies, in the order in which the donors would pin it, are 0.24 eV for S on As (+), 0.48 eV for As on Ga (2+), 0.25 eV for Ga on Cd (+), 1.21 eV for interstitial Cd (2+), 1.42 eV for the S vacancy (2+), 2.16 eV for Cd on As (3+), 2.22 eV for the As vacancy (3+), 1.57 eV for Cd on S (2+), 2.71 eV for interstitial Ga (3+), 0.93 eV for As on Ga (+, spin 1/2), 3.03 eV for interstitial As (3+), 3.09 eV for Ga on S (3+), 2.21 eV for Cd on As (2+, spin 1/2), 2.35 eV for interstitial Ga (2+, spin 1/2), 2.56 eV for the As vacancy (2+, spin 1/2), 3.87 eV for S on Ga (3+), 3.04 eV for interstitial As (2+, spin 1/2), 3.04 eV for Ga on S (2+, spin 1/2), 3.38 eV for S on Ga (2+, spin 1/2), 1.85 eV for the S vacancy (+, spin 1/2), 2.01 eV for Cd on S (+, spin 1/2), 2.08 eV for interstitial Cd (+, spin 1/2), 2.24 eV for interstitial Ga (+), 2.38 eV for the As vacancy (+), 2.44 eV for As on Cd (+), 2.49 eV for interstitial As (+), 2.53 eV for Cd on As (+), 2.83 eV for Ga on S (+) and 3.40 eV for S on Ga (+). Where a defect costs more at a greater charge, by these energies it never takes that charge with the Fermi level in the gap. S on As (+) has 3 Ga at 2.48 Å and 1 Cd at 2.61 Å, where As had 3 Ga at 2.46 Å and 1 Cd at 2.59 Å.", "n-type limit: −0.17 eV, counted from the conduction-band bottom into the gap, and so inside the band. Only with the Fermi level there would the Cd vacancy (2−) and Cd on Ga (−) cost nothing. By HSE06's edges that is too near the edge to tell whether n-type doping is hindered. This is with chemical potentials, counted from the elements at 0 K, of −0.28 eV for Cd, −0.22 eV for Ga, −0.69 eV for As and −1.34 eV for S, in equilibrium with solid GaAs from the Materials Project, solid CdS from the Materials Project and solid GaS from the Materials Project.", "In that growth, with the Fermi level at the conduction-band bottom, the formation energies, in the order in which the acceptors would pin it, are 0.34 eV for the Cd vacancy (2−), 0.17 eV for Cd on Ga (−), 0.54 eV for Ga on As (2−), 1.12 eV for the Ga vacancy (3−), 0.38 eV for As on S (−), 1.35 eV for the S vacancy (2−), 1.50 eV for the Ga vacancy (2−, spin 1/2), 2.28 eV for the As vacancy (3−), 3.07 eV for the As vacancy (4−, spin 1/2), 1.02 eV for Ga on As (−, spin 1/2), 3.07 eV for Cd on As (3−), 2.28 eV for the As vacancy (2−, spin 1/2), 1.27 eV for the S vacancy (−, spin 1/2), 2.61 eV for Cd on As (2−, spin 1/2), 4.33 eV for Ga on S (3−), 2.89 eV for Ga on S (2−, spin 1/2), 1.49 eV for the Cd vacancy (−, spin 1/2), 4.03 eV for Cd on S (2−), 2.15 eV for the As vacancy (−), 4.31 eV for interstitial S (2−), 2.29 eV for Ga on S (−), 6.89 eV for interstitial As (3−), 2.55 eV for Cd on As (−), 3.14 eV for Cd on S (−, spin 1/2), 3.61 eV for interstitial As (−) and 4.66 eV for interstitial S (−, spin 1/2). Where a defect costs more at a greater charge, by these energies it never takes that charge with the Fermi level in the gap. Around the Cd vacancy (2−), its 3 nearest S (at first 2.56 Å away) move about 0.2 Å inwards, and its nearest As (at first 2.59 Å away) moves about 0.3 Å inwards.", "S on Cd (4+), S on Cd (2+), S on Cd (3+), S on Cd (+), As on Cd (3+), As on Cd (2+), Cd on S (4+), Cd on S (3+), Cd on As (5+), Cd on As (4+), Ga on S (5+) and Ga on S (4+) are left out, since each doesn't hold that charge here, and takes electrons from the valence band or from distant atoms. Interstitial As (2−), Cd on S (4−), Cd on S (3−) and Ga on Cd (−) are left out, since each doesn't hold that charge here, and gives electrons to the conduction band or to distant atoms. Whether a defect holds a charge was tested only in PBEsol or r²SCAN, so a state that is left out might be held with the Fermi level between r²SCAN's band edge and HSE06's. Both limits lie beyond r²SCAN's own band edges, so such a state could pin the Fermi level sooner. A hole or an electron in a wide orbital that is made of a band's own states is taken to move with that band's edge from r²SCAN to HSE06. The formation energies above include that change, which is 0.17 eV for the S vacancy (+, spin 1/2), 0.33 eV for interstitial Ga (3+), 0.17 eV for interstitial Ga (2+, spin 1/2), 0.17 eV for the Cd vacancy (−, spin 1/2), 0.44 eV for interstitial As (3−), 0.44 eV for Cd on S (2−), 0.88 eV for Ga on S (3−) and 0.22 eV for Ga on S (2−, spin 1/2).", "The remaining notes are on the crystal's structure and ground state.", "At its size, the gap in r²SCAN is typically 20 to 40% too narrow, by our tests, and can be under half the real one."]}, "run_times": {"this_property": ["Our DFT code, r²SCAN single point (10 atoms, 49 k-points): 11 s on 4 vCPUs (AMD EPYC).", "Our DFT code, HSE06 single point (10 atoms, 100 k-points): 47 min on 16 vCPUs (AMD EPYC).", "Our DFT code, r²SCAN single point with band energies (10 atoms, 100 k-points, bands at 4 k-points): 13 s on 4 vCPUs (AMD EPYC).", "Our DFT code, r²SCAN DFPT Γ-point phonons, permittivity and Born charges with their ground state (10 atoms, 121 k-points, 484-point k-mesh for the density and further k-points of its own for the field's response): 3.7 min on 16 vCPUs (AMD EPYC).", "pydefect, finite-size charge corrections, 219 runs: 1 to 3 s each on 4 vCPUs, summing to 8.2 min.", "Its runs, timed or not, include those on the perfect crystal, and any on an element, but not those behind its hull of competing phases."]}}